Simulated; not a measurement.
{"what": "The passage of one HF molecule from the gas through graphene with a 16-atom hole (four rings, fused as in pyrene) whose 10 rim atoms are replaced by O.", "series": ["Gases through graphene with a 16-atom hole (four rings, fused as in pyrene) whose 10 rim atoms are replaced by O (the gas changes)", "HF through openings in graphene (the opening changes)"], "method": "Plane-wave PAW DFT in VASP 6.6.1, with Gaussian smearing of 0.05 eV, and a correction of the energy for the cell's dipole. Structures, and every value that names no other method, are from r²SCAN+rVV10 on a shifted 2×2 k-mesh, at its own lattice constant. Structures, paths and vibrations are on quicker settings (450 eV, coarser grids and softer datasets), and the values under energies are single points at 500 eV. At each minimum and top the next lower total moment was tried too. So was the next higher, if the free guest and the empty sheet have that much, if moments were opposed, or if the gap for turning a spin was under 1.2 eV. Where a low-lying state had two or more unpaired electrons on separate atoms, one start with those opposed was tried as well. The values of HSE06+D3(BJ), rev-vdW-DF2, RPBE+D3(0) are single points at those structures, from r²SCAN+rVV10's lowest spin state and any of another total within 0.4 eV, and not their own minima or saddles. D3 is added by the library dftd3, with no three-body term. Each value under energies includes the change that r²SCAN+rVV10 gave on a shifted 4×4 k-mesh. The periodic cell is neutral, with one guest, and the sheet free-standing, with no substrate or field. Spin is collinear, with no spin–orbit coupling. Energies are static, with no zero-point or thermal terms, except where they say so.", "search": "The learned potential PET-MAD-S 1.6 proposed the structures. It relaxed the gas from 36 random places and turns within the sheet, each at a fixed height and within 4.1 Å of the defect's middle, and from ten above it. From 2 of the lowest of those in which the gas and the sheet stayed whole, it pulled the gas out to both sides, which gave 2 whole ways through. r²SCAN+rVV10 followed the lowest from end to end, by our own optimiser: each image was relaxed across the path, with a spring to its proposed place, and the saddles of any highest humps were then converged with no spring. A saddle's order was tested only in the gas's own vibrations. Minima were relaxed in r²SCAN+rVV10 with every atom free and the cell fixed. No way was tried on which the gas comes out in pieces or changes atoms with the sheet, and reactions weren't searched for, so a lower route or minimum may exist.", "lab_check": "This kind missed four of its five marks against measurements, in r²SCAN+rVV10, one of them only for want of two rates. The barriers out of bilayer silica's cage for Ar, Kr and Xe are 1% under, 11% over and 22% over those that we infer from release temperatures on Ru (Zhong et al., Adv. Funct. Mater. 29, 1806583), so their rise from Ar to Xe is 57% too steep. Ten wells on graphene are 19% deeper in all than values scaled from graphite's, and neon's twice as deep. Three wells' heights are within 4%. Of twelve measured limits on rates through perfect sheets, ten are met, and for two we have no rate. We found no measured barrier for a known vacancy, boundary or hole, so those are unchecked.", "known_errors": "The search can miss a lower path or minimum. Eight random cases were searched again, harder and from another seed: seven gave the same within 2 meV, and one a top 16% higher. In cells 1.8 times as large, three cases on graphene and h-BN had tops and wells within 7%. The other functionals are at the main one's lattice constant, so part of their spread is strain. In graphene and h-BN, RPBE gains about 0.8 eV for each Å by which the sheet's bonds lengthen in all, which can be most of a low barrier, and rev-vdW-DF2 a third of that. On the chalcogenides that turns the relaxations' noise into up to 0.01 eV, or all of helium's well. ", "definitions": "Energies count from the free, relaxed gas and the empty sheet, unless they say otherwise. The path runs from above the sheet to below it. A height is that of the gas's centre of mass over the sheet's middle plane, as that lies about the opening. A well is a minimum in which the gas is whole, and none of its atoms lies within 1.2 times their covalent radii's sum of one of the sheet's. A minimum that fails that test counts as bonded, but for a noble gas's. The energy that is simply called the well's is that of the lowest before the path's first hump, or where the faces are alike, of any deeper one after its last, whose mirror image would come first. One within the opening is any between the first and last humps, and can lie outside the sheet. The contacts are the shortest, and the tightest for the atoms' covalent radii, and needn't be whole shells. An element's widening is the mean move, away from the gas and within the sheet's plane, of its atom that is nearest to the gas and any up to 0.3 Å further. A tilt is the angle of the line from its F to its H from the upward normal.", "empty_sheet": {"cell": "C102O10", "lattice_constant_A": 2.456, "faces_are_alike": true, "widest_straight_channel_radius_to_the_nuclei_A": 3.94, "buckling_A": 0.0, "cell_moment_muB": 0, "about": "This is the lowest form that was found from starts near the plain cut. One whose atoms have hopped to other sites could be lower.", "largest_move_as_the_opening_relaxed_A": 0.09}, "free_gas": {"bonds_A": ["F–H 0.928"], "moment_muB": 0}, "outcome": "In r²SCAN+rVV10 the path's images show no hump of over 0.02 eV, so no saddle was climbed. At the sheet's middle they still lie 0.01 eV over the relaxed well, on the quicker settings, so a gas that has settled there may meet a barrier of about that size.", "energies": {"well_over_the_free_gas_eV": {"r²SCAN+rVV10": -0.219, "HSE06+D3(BJ)": -0.189, "rev-vdW-DF2": -0.198, "RPBE+D3(0)": -0.191}}, "agreement": {"well_over_the_free_gas": "The 4 functionals span 0.030 eV (14% of r²SCAN+rVV10's value), and agree on the sign."}, "well": {"height_A": -1.9, "from_the_axis_A": 2.65, "tilt_degrees": 33, "own_bonds_A": ["F–H 0.938"], "closest_contacts_A": ["H to O 1.86"], "bader_charge_e": -0.02, "largest_move_of_a_sheet_atom_A": 0.02, "cell_moment_muB": 0}, "path": {"about": "In r²SCAN+rVV10 on the quicker settings and the coarser mesh, with the smearing's entropy. Here energies count from the first image, in which the gas is already near the sheet, at about -0.07 eV from the free gas. The images include the saddles that were climbed. The others are only roughly relaxed, on springs, and can lie a few per cent over those. Of two humps that mirror each other only one was climbed.", "images_height_A": [3.53, 3.0, 2.45, 1.96, 1.58, 1.12, 0.57, 0.04, -0.53, -1.06, -1.55, -1.92, -2.46, -3.0, -3.54], "images_eV": [0.0, -0.06, -0.14, -0.16, -0.16, -0.16, -0.15, -0.15, -0.15, -0.16, -0.16, -0.16, -0.12, -0.05, 0.01], "images_tilt_degrees": [166, 168, 163, 147, 133, 126, 105, 90, 71, 60, 44, 33, 21, 17, 19]}, "structures": {"about": "Cartesian positions in Å, from r²SCAN+rVV10, of the guest and then of 30 of the sheet's atoms about its way.", "cell": [[19.648, 0.0, 0.0], [-9.824, 17.016, 0.0], [0.0, 0.0, 14.0]], "empty": ["C -3.02 4.57 0.00", "O -1.75 3.91 0.00", "C -3.05 6.00 0.00", "O 1.75 -3.91 0.00", "C -0.61 4.66 0.00", "O 0.53 3.90 0.00", "C -1.85 6.74 0.00", "C -0.61 6.02 0.00", "O 4.26 0.44 0.00", "O 3.11 2.41 0.00", "C 4.34 1.80 0.00", "C 1.81 4.55 0.00", "C 3.03 3.84 0.00", "C 0.64 6.72 0.00", "C 1.84 5.99 0.00", "C -6.72 -0.36 0.00", "C -5.52 -2.48 0.00", "C -5.47 0.33 0.00", "O -4.26 -0.44 0.00", "C -6.70 2.45 0.00", "C -5.45 1.74 0.00", "C -3.03 -3.84 0.00", "C -1.81 -4.55 0.00", "C -4.34 -1.80 0.00", "O -3.11 -2.41 0.00", "O -4.25 2.45 0.00", "C -5.47 4.58 0.00", "C -4.23 3.85 0.00", "O -0.53 -3.90 0.00", "C 0.61 -4.66 0.00"], "well": ["F -1.78 1.93 -1.94", "H -1.77 2.44 -1.15", "C -3.03 4.57 0.00", "O -1.75 3.90 -0.01", "C -3.06 6.00 0.00", "O 1.75 -3.91 0.00", "C -0.60 4.66 0.00", "O 0.54 3.90 -0.01", "C -1.85 6.74 0.00", "C -0.61 6.02 0.00", "O 4.26 0.44 0.00", "O 3.11 2.41 0.00", "C 4.34 1.80 0.00", "C 1.82 4.55 0.00", "C 3.03 3.84 0.00", "C 0.64 6.72 0.00", "C 1.84 5.99 0.00", "C -6.72 -0.36 0.00", "C -5.52 -2.48 0.00", "C -5.47 0.33 0.00", "O -4.26 -0.44 0.01", "C -6.70 2.45 0.00", "C -5.45 1.74 0.01", "C -3.03 -3.84 0.00", "C -1.81 -4.55 0.00", "C -4.34 -1.80 0.00", "O -3.11 -2.41 0.01", "O -4.25 2.46 0.02", "C -5.47 4.58 0.01", "C -4.23 3.85 0.01", "O -0.53 -3.90 0.00", "C 0.61 -4.66 0.00"]}, "run_times": ["r²SCAN+rVV10 relaxations of the perfect sheet's unit in VASP, at eight lattice constants (2 atoms): 292 s on 8 vCPUs (AMD EPYC).", "starting structures, relaxed by the learned potential PET-MAD-S 1.6, 2 runs (112 atoms): 82 to 288 s each on 4 vCPUs (AMD EPYC).", "r²SCAN+rVV10 relaxation in VASP, with any trials of other spin states, 6 runs (112 to 114 atoms): 5,714 to 12,838 s each on 16 vCPUs (AMD EPYC, Intel Xeon).", "r²SCAN+rVV10 relaxation in VASP, with any trials of other spin states (2 atoms): 159 s on 8 vCPUs (Intel Xeon).", "a search for resting places and paths, by the learned potential PET-MAD-S 1.6 (114 atoms): 1,564 s on 8 vCPUs (Intel Xeon).", "r²SCAN+rVV10 relaxation of one image across its path, in VASP, 15 runs (114 atoms): 768 to 3,290 s each on 16 vCPUs (AMD EPYC, Intel Xeon).", "single points in VASP, with any trials of other spin states, by r²SCAN+rVV10, rev-vdW-DF2, RPBE+D3(0), 2 runs (112 to 114 atoms): 15,725 to 24,279 s each on 16 vCPUs (AMD EPYC).", "single points in VASP, with any trials of other spin states, by r²SCAN+rVV10, HSE06+D3(BJ), 2 runs (112 to 114 atoms): 8,677 to 12,753 s each on 32 vCPUs (AMD EPYC).", "the guest's vibrations by finite differences, in r²SCAN+rVV10, in VASP (2 atoms): 469 s on 8 vCPUs (AMD EPYC).", "single points in VASP, with any trials of other spin states, by r²SCAN+rVV10, rev-vdW-DF2, RPBE+D3(0) (2 atoms): 287 s on 8 vCPUs (AMD EPYC).", "single points in VASP, with any trials of other spin states, by r²SCAN+rVV10, HSE06+D3(BJ) (2 atoms): 191 s on 8 vCPUs (AMD EPYC).", "single points in VASP, with any trials of other spin states, by r²SCAN+rVV10 (2 atoms): 62 s on 8 vCPUs (AMD EPYC)."]}